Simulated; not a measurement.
{"film": "amorphous In–Ga–Zn oxide (In:Ga:Zn = 1:3:6)", "defect": "one H in an oxygen vacancy", "method": "Plane-wave PAW DFT in VASP 6.6.1, with the potentials In_d, Ga_d_GW, Zn, O and H, at 450 eV, in a periodic amorphous cell of about 72 metal atoms, made self-consistent at the one k-point (¼, ¼, ¼). Each run begins with a rough one in PBEsol, which in a charged cell gives a BRMIX warning, as it starts from neutral atoms. Every run is a single point at a structure that r²SCAN relaxed in our DFT code, in a cell that a learned potential had quenched. A defect's structure is a minimum from a search about one site. It needn't be the lowest there, nor its charge the stable one. The cell has one defect for about 100 O, and a uniform background cancels any charge. Its O are matched to the perfect film's by the least movement, which also names any vacant site, and a distance from the defect is from the nearest of that site and its H. r²SCAN and LAK are meta-GGAs, and HSE06 is a screened hybrid. A quadrupole coupling, as NMR sees it, is C_Q = eQV_zz/h, where V_zz is the largest principal value in size of the electric field gradient at the nucleus, with the atoms at rest and no spin. η is that tensor's asymmetry, from 0 to 1, and near 1 the sign of C_Q means little. Q is 2.85783 for ²H, −25.58 for ¹⁷O, 772 for ¹¹⁵In, 107 for ⁷¹Ga and 122 for ⁶⁷Zn, in mb (Pyykkö, Mol. Phys. 116, 1328, 2018), the last good to 8%. The cores are frozen, so their polarisation is left out. The atoms described are any H, any hydroxyl's O, the nearest metal to any H on metal and, where electrons are trapped, the nearby metal or pair of metals whose spheres gain most s electrons in r²SCAN. Beside an H, those must also match the metals that hold the electrons in our DFT code. If that leaves no O or no metal, the most changed one is added, which is that within 4 Å whose 1s level the defect moves most, up or down. In, Ga and Zn count as bonded to O within 2.65, 2.35 and 2.5 Å, and to H within 2.45, 2.2 and 2.25, and H to O within 1.3.", "film's_making": "The film is modelled by 8 cubic, periodic and stoichiometric cells of 154 atoms, with no surface and no hydrogen of their own. A learned potential cooled each from a melt, at 10 K/ps from 1,900 to 700 K, at no pressure. r²SCAN relaxed the cells to zero pressure, though a cube keeps a shear stress of about 1 GPa, and aged them: it put a vacancy (neutral, and +2) or a proton at each O, or a hydride beside each metal atom, relaxed, undid that and relaxed again, and kept any form that was over 0.04 eV lower with no O–O or metal–metal bond. A wider search can still find lower ones. A sputtered or ALD film isn't made so, and its structure may differ.", "known_errors": "Against PySCF's r²SCAN with all electrons in 11 small molecules, the gradients at In, Ga and Zn were on average 10 to 12% too small with the usual potentials, and 2 to 4% with semicore ones, which free the next s and p shells. With either they were about 4% too small at O, and 3% too large at H. In four cells of amorphous InGaZnO₄, semicore potentials raised In's by 10%, Ga's by 9% and Zn's by 4%. No value here is corrected for that. In five defects' cells with the usual potentials, a cutoff of 600 eV or four k-points moved an element's in r²SCAN by under 1% on average. No larger cell was tried, and no second code has repeated a film.", "lab_check": "Against seven measured couplings of Zn, Ga and O in crystalline oxides and hydroxides, r²SCAN's median miss was 20%, which misses our bar of 15%, LAK's 20% and HSE06's 18%. r²SCAN's were 20 to 26% too small at three Ga, 43% at the one Zn, and up to 17% too large at three O. With semicore potentials, which we tried afterwards, its median miss was 18%. We found none at In or H, or in a film.", "series": "Quadrupole couplings: single H atoms in oxygen vacancies in amorphous In–Ga–Zn oxide (In:Ga:Zn = 1:3:6)", "cell": {"name": "cell 2, site 80", "atoms_with_no_defect": "In7 Ga21 Zn42 O84", "side_Å": 12.38, "film's_density_g/cm³": 5.44}, "charge": "−1", "hydrogen_is": "H on metal", "metals_about_the_vacant_site_in_the_perfect_film": "InGaZn2", "atoms_within_4_Å_of_the_defect_or_described_below,_by_their_numbers_in_this_cell,_xyz_in_Å": "the vacant site: -0.39 0.23 0.18; H 153: 0.00 0.00 0.00; Ga 7: 1.33 0.04 1.02; Zn 37: -0.45 -1.54 -0.74; Zn 56: -0.50 1.87 -1.42; O 113: 0.68 -1.14 2.30; O 134: 2.69 -0.24 -0.19; O 136: -2.33 -1.54 -0.91; In 2: -3.19 -0.10 0.60; O 101: 0.75 -1.73 -2.22; O 77: -2.05 1.13 -2.07; O 88: -0.12 3.21 -0.09; O 86: 1.21 1.51 -2.31; O 119: 1.87 1.55 1.87; Zn 29: 2.86 1.51 -1.22; Zn 62: -1.62 3.37 1.15; O 104: -0.90 -3.40 0.14; Ga 25: -0.83 -1.07 3.45; Zn 40: 0.45 -3.18 1.69; O 83: 2.16 -2.94 0.49; Zn 35: 1.17 -0.04 -3.49; O 70: -3.28 2.25 1.30; Zn 66: 1.70 3.22 0.84; In 3: 2.86 -2.01 -1.45; Zn 45: -2.61 1.49 2.97", "about_this_form": ["A wider search in r²SCAN has since found a lower form at this site and charge.", "In r²SCAN this form's highest filled level lies over the conduction edge or within 0.3 eV of it, so in a larger cell the band may take its electrons.", "Its H is bonded as at charge +1, and metals nearby trap the two further electrons. Except in Ga-rich films with no In, such forms nearly always lie over their site's form at +1 in HSE06, even with the Fermi level at the conduction edge."], "nuclei": [{"nucleus": "²H of atom 153", "is": "an H on metal", "neighbours_(and_how_many_O_each_metal_has)": "Ga at 1.67 Å (3 O), Zn at 1.77 Å (3 O); nearest O at 2.66 and 2.71 Å", "C_Q_MHz": {"r²SCAN": 0.055, "LAK": 0.057, "HSE06": 0.057}, "η": {"r²SCAN": 0.56, "LAK": 0.55, "HSE06": 0.58}}, {"nucleus": "¹⁷O of atom 70", "is": "the most changed O within 4 Å", "neighbours_(and_how_many_O_each_metal_has)": "Zn at 1.93 Å (4 O), Zn at 1.95 Å (4 O), Zn at 2.01 Å (5 O), In at 2.45 Å (4 O)", "from_the_defect_Å": 3.71, "in_the_perfect_film": "Zn at 1.99 Å (4 O), Zn at 2.08 Å (4 O), In at 2.11 Å (5 O), Zn at 2.22 Å (5 O)", "moved_from_there_Å": 0.38, "in_the_perfect_film_in_r²SCAN": {"C_Q_MHz": 3.3, "η": 0.65}, "C_Q_MHz": {"r²SCAN": -2.76, "LAK": -2.65, "HSE06": -2.93}, "η": {"r²SCAN": 0.57, "LAK": 0.53, "HSE06": 0.54}}, {"nucleus": "⁷¹Ga of atom 7", "is": "the nearest metal to an H on metal", "neighbours": "O at 1.82, 1.84 and 1.86 Å; H at 1.67 Å; nearest metal Zn at 2.96 Å", "from_the_defect_Å": 1.67, "in_the_perfect_film": "O at 1.83, 1.85, 1.87 and 1.87 Å; nearest metal Zn at 2.97 Å", "moved_from_there_Å": 0.19, "in_the_perfect_film_in_r²SCAN": {"C_Q_MHz": 14.6, "η": 0.81}, "C_Q_MHz": {"r²SCAN": 23.7, "LAK": 23.7, "HSE06": 24.5}, "η": {"r²SCAN": 0.11, "LAK": 0.11, "HSE06": 0.1}}, {"nucleus": "¹¹⁵In of atom 2", "is": "a metal with a share of the trapped electrons", "neighbours": "O at 2.18, 2.25, 2.32 and 2.45 Å; nearest metal Zn at 2.91 Å", "from_the_defect_Å": 2.85, "in_the_perfect_film": "O at 2.08, 2.10, 2.11, 2.14 and 2.63 Å; nearest metal Zn at 3.01 Å", "moved_from_there_Å": 1.06, "s_electrons_gained_in_r²SCAN": 0.26, "in_the_perfect_film_in_r²SCAN": {"C_Q_MHz": 243, "η": 0.66}, "C_Q_MHz": {"r²SCAN": -268, "LAK": -275, "HSE06": -285}, "η": {"r²SCAN": 0.85, "LAK": 0.81, "HSE06": 0.83}}], "other_atoms_within_4_Å": {"columns": "the atom (and its neighbours), its distance from the defect in Å, C_Q in MHz in the perfect film in r²SCAN, the same here in r²SCAN, LAK and HSE06, and η here in r²SCAN", "rows": ["Zn 37 (3 O and 1 H, was 4 O) 1.77 24.0 -27.0 -27.2 -27.9 0.35", "Zn 56 (3 O, was 4 O) 2.29 16.8 49.0 50.0 49.7 0.46", "O 113 (Ga2Zn2) 2.66 -2.50 -2.99 -2.82 -3.17 0.78", "O 134 (InGaZn2, was InGaZn) 2.71 4.16 4.35 4.13 4.53 0.44", "O 136 (InGaZn2) 2.84 -2.54 -1.83 -1.71 -1.74 0.69", "O 101 (InGaZn2) 2.92 -2.07 -2.01 -1.91 -2.08 0.77", "O 77 (Zn3, was InZn2) 2.94 5.31 5.17 4.82 5.34 0.71", "O 88 (Zn4) 3.01 0.72 1.08 1.09 1.08 0.81", "O 86 (Zn4) 3.02 1.37 1.51 1.48 1.53 0.65", "O 119 (InGaZn) 3.07 4.06 4.59 4.27 4.79 0.61", "Zn 29 (4 O) 3.46 17.0 19.7 20.1 20.0 0.26", "Zn 62 (5 O) 3.51 -14.8 -17.4 -17.8 -18.4 0.87", "O 104 (GaZn3) 3.52 3.43 3.28 3.15 3.36 0.69", "Ga 25 (4 O) 3.55 22.7 23.8 23.8 24.8 0.75", "Zn 40 (5 O) 3.63 15.0 12.7 12.9 12.8 0.28", "O 83 (InZn3) 3.68 -2.63 -2.52 -2.43 -2.60 0.55", "Zn 35 (5 O) 3.68 -8.7 -7.0 7.2 7.3 0.98", "Zn 66 (4 O) 3.71 -14.7 -14.7 -14.9 -15.2 0.70", "In 3 (6 O) 3.78 169 193 191 205 0.96", "Zn 45 (4 O) 3.79 18.1 -19.0 -19.3 -20.2 0.95"]}, "run_times": ["r²SCAN ground state, with core levels and field gradients, in VASP, 2 runs (154 atoms): 357 to 472 s each on 16 vCPUs (AMD EPYC, Intel Xeon).", "LAK ground state, with core levels and field gradients, in VASP (154 atoms): 753 s on 16 vCPUs (AMD EPYC).", "HSE06 ground state, with core levels and field gradients, in VASP (154 atoms): 2,829 s on 16 vCPUs (Intel Xeon)."]}